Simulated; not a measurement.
{"formula": "AgPdAuO4", "space_group": "Imma", "property": "spin–orbit splittings at the band edges", "method": {"name": "r²SCAN with spin–orbit coupling", "program": "dft", "known_error": "In our tests on 11 semiconductors with no atom heavier than tellurium, r²SCAN's split-off energies were typically 5% under the measured ones (in Carrier and Wei, arXiv:cond-mat/0403409), while its gaps are usually too narrow, and its spin splittings have had only one test against measurement (Sakano et al., arXiv:1205.3005)."}, "notes": ["The bands, and so the gap, were made self-consistent with spin–orbit coupling, with no atom moved.", "The crystal has an inversion, which with time reversal keeps every level twofold, so no band's spins are split.", "Coordinates of k are in the reciprocal axes of the conventional cell.", "The remaining notes are on the crystal's structure and ground state.", "r²SCAN puts Cu's and Ag's filled d levels too high, so such a compound's gap is typically 0.8 to 1.5 eV too narrow, and can close."], "structure": {"cell": {"a": 5.939, "b": 6.083, "c": 10.34}, "sites": [["Ag", "4e", 0, 0.25, 0.6511], ["Pd", "4a", 0, 0, 0], ["Au", "4c", 0.25, 0.25, 0.25], ["O", "8h", 0, 0.0372, 0.1953], ["O", "8i", 0.2188, 0.25, 0.9858]], "relaxed_in": "r²SCAN", "starting_structure": "a calculated one from the Alexandria database"}, "values": {"r²SCAN_gap_without_the_coupling_eV": 0.19, "r²SCAN_gap_with_the_coupling_eV": 0.23, "valence_top_at": "near k = (0.15, 0, 0.02)", "conduction_bottom_at": "near k = (0.17, 0.5, 0)", "valence_spin_splitting_meV": 0, "valence_spin_splitting_coefficient_α_eV_Å": 0, "conduction_spin_splitting_meV": 0, "conduction_spin_splitting_coefficient_α_eV_Å": 0}, "ground_state": {"method": "r²SCAN", "program": "dft", "energy_above_hull_meV_per_atom": 100, "magnetic_order": "none"}, "notes_on_the_results": {"notes": ["Without the coupling, neither edge is a threefold level that lies clear of the other bands, so no split-off energy is given."]}, "run_times": {"this_property": ["r²SCAN+SOC single point with band energies (14 atoms, 75 k-points, with a search for the band edges over many further k-points): 19 s on 16 vCPUs (AMD EPYC)."]}}